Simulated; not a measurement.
{"formula": "FeTaO4", "space_group": "C2/m", "property": "altermagnetism and spin splitting", "method": {"name": "r²SCAN+U (U = 2.5 eV on Fe)", "program": "dft", "known_error": "Its classing of a given order agreed with a second analysis for all 137 antiferromagnets in our tests, so it is as sure as the calculated order and structure."}, "notes": ["In the calculated order, spins are opposed in half of the Fe–Fe pairs at 3.18 Å and in all at 3.84 Å. The real crystal's pattern can be another.", "The values leave out spin–orbit coupling.", "The remaining notes are on the crystal's structure and ground state.", "In our tests on oxides, the gap in r²SCAN with a U missed measured ones by 0.5 eV on average, and was about as often too wide as too narrow.", "r²SCAN+U can choose the wrong magnetic order, or give one to a crystal that really has none."], "structure": {"cell": {"a": 12.554, "b": 3.843, "c": 6.672, "beta": 107.52}, "sites": [["Fe", "4i", 0.197, 0, 0.3061], ["Ta", "4i", 0.1042, 0, 0.7234], ["O", "4i", 0.0545, 0, 0.3687], ["O", "4i", 0.1372, 0, 0.008], ["O", "4i", 0.2563, 0, 0.6485], ["O", "4i", 0.3663, 0, 0.3]], "relaxed_in": "r²SCAN+U (U = 2.5 eV on Fe)", "starting_structure": "a calculated one from the Alexandria database"}, "values": {"is_altermagnet": false, "largest_spin_moment_within_a_sphere_μB": 3.92}, "measured": ["Measured on FeTaO4 (P42/mnm): ordered moment 2.96 μB (for Fe, 77 K)."], "ground_state": {"method": "r²SCAN+U", "program": "dft", "energy_above_hull_meV_per_atom": 9, "magnetic_order": "antiferromagnetic"}, "notes_on_the_results": {"notes": ["It isn't an altermagnet, since a translation takes one spin's atoms to the other's, which makes the two spins' bands the same at every k-point. None of the orders that were searched is one.", "The remaining notes are on the crystal's structure and ground state.", "The crystal lies 9 meV per atom above another structure of this formula, one from the Materials Project in space group P2/c."]}}